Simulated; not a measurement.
{"formula": "Cu2CdSiSeS3", "space_group": "Cm", "property": "point defect", "of": {"defect": "P on Si's site"}, "method": {"name": "HSE06 supercell at one k-point, with the atoms held where r²SCAN left them after a search in PBEsol, and corrected for its size", "program": "VASP 6.6.1, with our DFT code for the band gap and the permittivities, and pydefect 0.10.1 for the correction"}, "notes": ["Charges from +1 to −3 were calculated, in a supercell of 48 atoms whose images lie 10.1 Å apart. There, at one mean-value k-point, away from Γ, VASP relaxed 19 defect structures with PBEsol, and then, with r²SCAN, the best at each charge that the defect held. A relaxation stops, often at its first step in the second functional, once it is predicted to gain under 4 meV more in the first or 8 meV in the second, and that gain is counted. One that runs out of steps may have up to 50 meV left. The size correction (after Kumagai and Oba) uses a static permittivity of 9.2 to 10.3 by axis.", "Only the nearest neighbours are listed, so longer bonds may be left out.", "The remaining notes are on the crystal's structure and ground state.", "r²SCAN puts Cu's and Ag's filled d levels too high, so such a compound's gap is typically 0.6 to 1.1 eV too narrow, and can close."], "structure": {"cell": {"a": 7.823, "b": 7.805, "c": 6.473, "beta": 126.49}, "sites": [["Cu", "4b", 0, 0.2357, 0], ["Cd", "2a", 0.4908, 0, 0.4784], ["Si", "2a", 0.9813, 0, 0.4806], ["Se", "2a", 0.3443, 0, 0.7537], ["S", "2a", 0.8945, 0, 0.7394], ["S", "4b", 0.3595, 0.2823, 0.2265]], "relaxed_in": "r²SCAN", "starting_structure": "a calculated one from the Open Quantum Materials Database"}, "values": {"host_band_gap_eV": 2.09, "stable_charges": [1, -1], "further_charges_may_be_stable": true, "transition_levels": [{"charges": "+1/-1", "above_valence_band_eV": 1.7, "below_conduction_band_eV": 0.39}]}, "ground_state": {"method": "r²SCAN", "program": "our DFT code", "energy_above_hull_meV_per_atom": 14, "magnetic_order": "none"}, "notes_on_the_results": {"notes": ["VASP then ran HSE06 on four of the defect's structures and on the perfect cell, with the atoms held. Those are the states that were stable in r²SCAN or might become so, and the hybrid hasn't tested any other charge. The valence-band top is the perfect cell's highest level, moved by r²SCAN's step from its k-point to the true top, and the gap of 2.1 eV is HSE06's by our DFT code.", "As the Fermi level rises through the gap, the defect's charge goes from +1 to −1. (+1/−1) lies 1.70 eV above the valence-band top and 0.39 eV below the conduction-band bottom. It takes more than one electron at once, but there the charge 0 lies 0.03 eV higher, so near that a negative U isn't shown.", "Counting from the valence-band top, the study from r²SCAN's energies, in the same gap, has (+1/0) at 1.59 eV; (0/−1) at 1.68 eV.", "At a charge of +1, it has 3 S at 2.12 Å and 1 Se at 2.26 Å, where Si had 3 S at 2.15 Å and 1 Se at 2.28 Å. At a charge of −1, it has 3 S at 2.25 to 2.53 Å and 1 Se at 2.40 Å, where Si had 3 S at 2.15 Å and 1 Se at 2.28 Å, and lies 0.4 Å off the site."], "on_the_method": {"known_error": "Twenty donors' levels were 0.13 eV from measured ones on average, but the eight deeper than 0.1 eV were 0.3 off and the worst 1.2."}}, "run_times": {"this_property": ["Our DFT code, r²SCAN single point (8 atoms, 60 k-points): 7 s on 4 vCPUs (AMD EPYC 9R45).", "Our DFT code, HSE06 single point with band energies (8 atoms, 100 k-points, bands at 3 k-points): 95 s on 16 vCPUs (AMD EPYC).", "Our DFT code, r²SCAN single point with band energies (8 atoms, 128 k-points, bands at 4 k-points): 14 s on 4 vCPUs (AMD EPYC).", "Our DFT code, r²SCAN DFPT Γ-point phonons, permittivity and Born charges with their ground state (8 atoms, 128 k-points, further k-points of its own for the field's response): 3.9 min on 16 vCPUs (Intel Xeon).", "pydefect, finite-size charge corrections, 26 runs: 1 to 3 s each on 4 vCPUs, summing to 59 s.", "Its runs, timed or not, include those on the perfect crystal, and the semilocal search for the defect's structures."]}}